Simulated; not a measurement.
{"property": "binding of a point defect to a dislocation", "host": "CdTe", "host_structure": "zinc-blende", "dislocation": "Frank partial of interstitial type", "burgers_vector": "1/3⟨111⟩, 3.79 Å long", "line": "⟨110⟩", "fault_plane": "{111}", "core": "Te core", "form": "a bonding that the learned potential proposed", "defect": "interstitial Ag", "series": ["Interstitials at the Frank partial of interstitial type (Te core) in CdTe, by defect", "Interstitial Ag at the dislocations of CdTe, by dislocation"], "definition": "The defect's energy in the perfect crystal less that at its best place found at the core, each over the same cell without it, so that a positive value means attraction. The defect is defined by the atoms added and removed, and may take any shape. The main value has the Fermi level at the middle of each method's own gap, and on each side the charge that HSE06 makes stable there, among those found. The cores' own bands keep their filling.", "cell": "A periodic cell of 624 atoms, 18.5 Å long along the line, has two straight dislocations of opposite sign, joined by a ribbon of extrinsic stacking fault. Each lies 24 Å from the nearest other, and the cell was strained to cancel its mean stress, except along the line. The two cores are chemically unlike, and can carry opposite charges, which shifts each one's electrostatic potential. One dislocation takes the defect.", "method": "Plane-wave PAW DFT in our DFT code, at 0 K, with no vibrations or spin–orbit coupling. Every run has a cutoff of 330 eV (the middle of its fade, and below the program's default for many elements), with our DFT code's larger frozen core for Cd and Te, and Gaussian smearing of 0.01 eV. r²SCAN relaxed the structures, at its own lattice. The values in HSE06 and a dielectric-dependent r²SCAN hybrid (13.3% exact exchange, which is 1/ε∞ in r²SCAN) are single points on those. Each supercell's energy follows our DFT code's search for lower electronic states, magnetic ones included. The reference is a perfect supercell of 576 atoms with the same length along the line. Forces are under 0.02 eV/Å, at the k-point (¼, ¼, ¼). Charged cells have Kumagai and Oba's correction, with r²SCAN's static permittivity (a mean of 10.7), and the two cells are aligned by the potential at the atoms farthest from the cores. A charge counts only where our own test finds its carriers bound to the defect, and not spread through the cell or along a core. A carrier that only a hybrid's own relaxation would trap is missed.", "search": "At the core the learned potential PET-MAD made 96 relaxations, from unlike hollows and other places and from random leaps. At each charge of the main search another learned potential relaxed 76 starts. In 96 more in all, the interstitial had changed places with a near atom. DFT relaxed 21 structures: the lowest of those, and at other charges its own lowest and some with a bond opened. The perfect crystal was searched likewise, with 6 in DFT.", "known_errors": "This kind of calculation missed its small check against measurements. In Si, r²SCAN binds neutral O 44% and neutral B 90% more strongly than measured, and neutral Au 53% more weakly, though measurements average over sites. A weaker check of sites, mostly against images of nitride alloys, passed with 9 of 10: in eight cases in GaN, AlN and diamond (four from one experiment) r²SCAN puts the solute on the observed side of the core, as its size alone would, and in GaN it picks the dislocation that gathers more Al, but not the one that gathers more Mg. Binding energies in other hosts, and the charge levels, are unchecked. In 15 repeats, a cell with 1.8 times the atoms changed r²SCAN's binding by 0.025 eV (3%) on average, and by up to 0.08 eV (20%) for a charged dopant in GaAs. In 5, a longer line changed it by 0.016 eV (1%) on average. In 29 random cases, two searches from different seeds, one twice as wide and neither with exchanges of atoms, gave main values within 0.05 eV in 25. For a vacancy and an interstitial in SiC they differed by 0.6 and 0.7 eV (19 and 66%). In 6 cases the energy at some charge differed by over 0.1 eV, so the other charges and the levels are less sure. On 67 bindings in 14 semiconductors, r²SCAN in VASP differed by 0.024 eV (2%) on average, and at most by 0.18 eV (43%), for Cu in InP. That leaves out five in which VASP ended in another spin state, and those in which it gave no value. In 58 tests of r²SCAN, PBEsol and RPBE on small cells, these settings gave forces within 0.5% of those at 600 eV with the default cores.", "doubts": ["A charged defect's binding here includes the electrostatic potential of a charged line, which depends on the distance to the other core, and in a real crystal on its screening.", "Some of these results are doubtful; see the notes after them."], "charge": {"at_the_core": 1, "in_the_perfect_crystal": 1}, "binding_energy_eV": {"r²SCAN": 0.79, "HSE06": 0.85, "dielectric-dependent r²SCAN hybrid": 0.85}, "by_charge": {"+3": {"r²SCAN at the core": "changes the other dislocation's bonds, probably by passing carriers to it", "r²SCAN in the perfect crystal": "leaves holes in a band"}, "+1": {"r²SCAN at the core": "2 Te + 2 Cd at 2.64–3.28 Å, 0.0 μB", "r²SCAN in the perfect crystal": "4 Te + 6 Cd at 2.89–3.36 Å, 0.0 μB", "binding_eV": {"r²SCAN": 0.79, "HSE06": 0.85}}, "0": {"r²SCAN at the core": "2 Te + 1 Cd at 2.64–3.28 Å, 1.0 μB", "r²SCAN in the perfect crystal": "leaves electrons in a band"}, "−1": {"r²SCAN at the core": "3 Te + 2 Cd at 2.69–3.25 Å, 0.0 μB", "r²SCAN in the perfect crystal": "leaves electrons in a band"}}, "by_place": {"about": "r²SCAN's binding at each unlike place that it relaxed, with the charge +1 there and in the perfect crystal.", "columns": ["x from the core's middle (Å)", "y", "the clean site's volume (% over the crystal's)", "nearest atoms", "binding (eV)"], "rows": [[-1.9, -2.5, -0.9, "2 Te + 2 Cd at 2.64–3.28 Å", 0.79], [0.6, -1.7, 6.9, "3 Te + 1 Cd at 2.70–2.87 Å", 0.69], [-1.6, -2.2, 4.5, "2 Te + 1 Cd at 2.64–2.95 Å", 0.69], [-1.9, -2.4, -0.9, "2 Te + 2 Cd at 2.64–3.20 Å", 0.62], [0.6, -1.7, 6.9, "4 Te + 1 Cd at 2.74–3.34 Å", 0.59]]}, "structures_in_r²SCAN": {"about": "Of the main states. Atoms are given in Å from the guest, with z along the line, and at the core y normal to {111}. The crystal's nearest neighbours are 2.84 Å apart. An interstitial's clean site is the six nearest atoms of the clean cell. A Löwdin charge depends on its basis, and suits only a comparison of the two places.", "clean_core": {"period_ang": 9.27, "in_9.27_ang_of_line": {"rings_of_3_4_5_or_7_atoms": {"4": 1, "5": 2, "7": 1}, "atoms_without_their_four_usual_neighbours": {"Cd bonded to 3 Te": 1, "Te bonded to 1 Cd and 2 Te": 1, "Te bonded to 2 Cd and 1 Te": 1, "Te bonded to 3 Cd": 3, "Te bonded to 3 Cd and 1 Te": 1}}, "shortest_and_longest_bonds_ang": {"Cd–Te": [2.69, 3.06], "Te–Te": [2.75, 2.81]}, "least_and_greatest_bond_angle_deg": [78, 152]}, "at_the_core": {"ang_from_the_core's_middle": 3.1, "side": "the extra half-plane's (compressed)", "clean_site's_Voronoi_volume_percent_over_the_crystal's": -0.9, "electron's_potential_energy_at_the_clean_site_over_the_far_atoms'_eV": 0.13, "nearest_atoms": "2 Te + 2 Cd at 2.64–3.28 Å", "host_atoms_that_moved_over_0.3_bonds": 3, "Lowdin_charge_e": 0.35, "moment_added_to_the_cell_muB": 0.0, "charge_correction_eV": 0.05, "atoms": ["Ag 0.00 0.00 0.00", "Te 0.08 -0.03 -2.64", "Te -0.02 -0.12 2.65", "Cd 2.26 1.31 1.73", "Cd -2.69 0.43 1.82", "Cd 0.04 -2.89 1.93", "Te 1.44 -3.57 -0.42", "Te -3.87 -0.50 -0.54", "Cd 0.08 -2.86 -2.81", "Cd -2.72 0.59 -2.90", "Te 3.98 0.67 -0.50", "Te 1.53 3.75 0.45", "Cd 2.75 0.80 -2.98", "Cd -1.27 4.11 -0.32", "Cd 3.98 -2.23 -0.51", "Te -2.71 3.23 1.94", "Te -2.42 3.36 -2.84"]}, "in_the_perfect_crystal": {"nearest_atoms": "4 Te + 6 Cd at 2.89–3.36 Å", "host_atoms_that_moved_over_0.3_bonds": 0, "Lowdin_charge_e": 0.49, "moment_added_to_the_cell_muB": 0.0, "charge_correction_eV": 0.06, "atoms": ["Ag 0.00 0.00 0.00", "Te 0.00 -2.89 -0.01", "Te -1.37 0.98 2.36", "Te 2.73 0.98 -0.01", "Te -1.36 0.98 -2.37", "Cd -1.36 -1.91 2.35", "Cd 2.73 -1.91 -0.01", "Cd -1.36 -1.92 -2.37", "Cd 1.37 1.94 2.35", "Cd -2.72 1.94 -0.01", "Cd 1.36 1.95 -2.37"]}}, "notes_on_the_results": {"doubts": ["With the guest taken out again, the dislocation relaxed up to 0.31 eV below the clean cell in r²SCAN. In every method such a fall is taken off the binding of each state whose core has changed in that way, which for the main one is 0.16 eV in r²SCAN, 0.10 eV in HSE06 and 0.09 eV in the dielectric-dependent r²SCAN hybrid. A state that is only about halfway there is unsure by the whole fall, and a level includes any difference between its two charges' falls.", "Atoms over two bonds from the defect moved by up to 3.3 Å, so the core has shifted or been rebuilt, and the value holds for one defect in each 19 Å of line."]}, "run_times": ["r²SCAN relaxation of the host alone in the dipole's cell, with a search for lower electronic states, in our DFT code (624 atoms): 90 s on one H100.", "a search of a defect's sites and shapes, with the learned potential PET-MAD, 2 runs (576 to 624 atoms): 336 to 636 s each on 16 vCPUs (AMD EPYC).", "r²SCAN relaxation of the defect in the dipole's cell, with a search for lower electronic states, in our DFT code, 21 runs (625 atoms): 108 to 1,107 s each on one H100.", "relaxations with a learned potential, and not DFT, 12 runs (577 to 625 atoms): 7 to 19 s each on one shared H100.", "r²SCAN relaxation of the host after the guest has left, in the dipole's cell, with a search for lower electronic states, in our DFT code, 10 runs (624 atoms): 99 to 146 s each on one H100.", "HSE06 single point of the defect in the dipole's cell, with a search for lower electronic states, in our DFT code, 3 runs (625 atoms): 211 to 227 s each on one H100.", "HSE06 single point of the host alone in the dipole's cell, with a search for lower electronic states, in our DFT code (624 atoms): 216 s on one H100.", "HSE06 single point of the host after the guest has left, in the dipole's cell, with a search for lower electronic states, in our DFT code, 2 runs (624 atoms): 193 to 194 s each on one H100.", "r²SCAN relaxation of carriers that the clean core traps, in the dipole's cell, with a search for lower electronic states, in our DFT code, 10 runs (624 atoms): 137 to 560 s each on one H100.", "HSE06 single point of carriers that the clean core traps, in the dipole's cell, with a search for lower electronic states, in our DFT code, 3 runs (624 atoms): 194 to 217 s each on one H100.", "dielectric-dependent r²SCAN hybrid single point of the defect in the dipole's cell, with a search for lower electronic states, in our DFT code (625 atoms): 337 s on one H100.", "dielectric-dependent r²SCAN hybrid single point of the host alone in the dipole's cell, with a search for lower electronic states, in our DFT code (624 atoms): 301 s on one H100.", "dielectric-dependent r²SCAN hybrid single point of the host after the guest has left, in the dipole's cell, with a search for lower electronic states, in our DFT code (624 atoms): 320 s on one H100.", "r²SCAN relaxation of the host alone in the perfect supercell, with a search for lower electronic states, in our DFT code (576 atoms): 61 s on one H100.", "r²SCAN relaxation of the defect in the perfect supercell, with a search for lower electronic states, in our DFT code, 6 runs (577 atoms): 82 to 94 s each on one H100.", "HSE06 single point of the defect in the perfect supercell, with a search for lower electronic states, in our DFT code (577 atoms): 187 s on one H100.", "HSE06 single point of the host alone in the perfect supercell, with a search for lower electronic states, in our DFT code (576 atoms): 135 s on one H200.", "dielectric-dependent r²SCAN hybrid single point of the defect in the perfect supercell, with a search for lower electronic states, in our DFT code (577 atoms): 261 s on one H100.", "dielectric-dependent r²SCAN hybrid single point of the host alone in the perfect supercell, with a search for lower electronic states, in our DFT code (576 atoms): 201 s on one H200."]}